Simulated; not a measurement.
{"formula": "Ba2NF", "space_group": "R-3m", "property": "electric field gradients and quadrupole couplings", "method": {"name": "r²SCAN", "program": "dft", "known_error": "In our tests on 74 crystals, 83 quadrupole couplings of various elements lay typically 10% from the measured ones, and within 25% four times in five, though small ones can be far off."}, "notes": ["The gradients are for atoms at rest. Vzz is the tensor's principal value of largest size. A coupling is the size of eQVzz/h, for the isotope's tabulated quadrupole moment Q (Stone, IAEA, INDC(NDS)-0833, 2021).", "The remaining notes are on the crystal's structure and ground state.", "The gap in r²SCAN is typically 20 to 30% too narrow, by our tests."], "caution": "The crystal's structure or ground state is in some doubt; see the notes after the results.", "structure": {"cell": {"a": 3.995, "c": 19.915}, "sites": [["Ba", "6c", 0, 0, 0.2578], ["N", "3a", 0, 0, 0], ["F", "3b", 0, 0, 0.5]], "relaxed_in": "r²SCAN", "starting_structure": "a calculated one from the Materials Project"}, "values": {"sites": {"Ba": {"Vzz_1e21_V_per_m2": 3.68, "asymmetry": 0.0, "isotope": "137Ba", "quadrupole_coupling_size_MHz": 21.0, "highest_NQR_line_MHz": 10.5}, "N": {"Vzz_1e21_V_per_m2": 0.53, "asymmetry": 0.0, "Vzz_axis": "along c", "isotope": "14N", "quadrupole_coupling_size_MHz": 0.263, "highest_NQR_line_MHz": 0.197}, "F": {"Vzz_1e21_V_per_m2": -0.4, "asymmetry": 0.0}}}, "ground_state": {"method": "r²SCAN", "program": "dft", "energy_above_hull_meV_per_atom": 0, "magnetic_order": "none"}, "notes_on_the_results": {"notes": ["By Löwdin's projections, N's p orbital along the axis of Vzz holds 1.39 electrons, and the two across it 1.39 each on average. These counts move charge from anions to cations, so they compare only between sites with like neighbours, and to about 0.03 electron. So small an imbalance says little about the gradient.", "The remaining notes are on the crystal's structure and ground state.", "Learned potentials relaxed some other structures of this formula and put them higher, and DFT didn't calculate them, so one may still be lower."]}, "run_times": {"this_property": ["r²SCAN single point with electric field gradients (4 atoms, 500 k-points): 3 s on 4 vCPUs (AMD EPYC).", "r²SCAN single point (4 atoms, 500 k-points): 4 s on 4 vCPUs (AMD EPYC).", "Together these used 28 vCPU-seconds."]}}